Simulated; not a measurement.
{"formula": "La4GeSb", "space_group": "P2_1/m", "property": "Mössbauer parameters", "of": {"nucleus": "121Sb"}, "method": {"name": "r²SCAN", "program": "dft", "known_error": "In our tests its isomer shifts missed 16 measured ones by 0.5 mm/s on average, and its quadrupole couplings missed 83 measured ones of various elements, three of them Sb's, by 10% in the median."}, "notes": ["The parameters are for atoms at rest. Velocities are for the γ ray of 37.13 keV. The coupling is eQVzz, for the ground level's tabulated quadrupole moment Q of −543 mb (Stone, IAEA, INDC(NDS)-0833, 2021).", "The hyperfine field rests on the calculated magnetic order, leaves out its orbital and dipolar parts, and isn't given as a value. At Sb in Pd₂MnSb it was 15% too large (Phys. Rev. C 13, OSTI 7362589).", "The isomer shift is against InSb, from the density at the nucleus by a straight line that is fitted to the measured shifts of 16 sites. In our tests that line put InSb itself at +0.47 mm/s, and not at zero. How well it ranks similar crystals hasn't been tested.", "Spin–orbit coupling is left out, which can move the gradients at and beside Sb. In our tests it moved some heavy elements' by next to nothing, and Bi's in Bi₂Se₃ by over half.", "The gradients are those of the magnetic state, whose order, uneven filling of the orbitals or slight distortion can give a site a gradient or an asymmetry that the structure's symmetry forbids."], "caution": "The crystal's structure or ground state is in some doubt; see the notes after the results.", "structure": {"cell": {"a": 7.1, "b": 6.565, "c": 8.989, "beta": 108.5}, "sites": [["La", "2e", 0.0758, 0.25, 0.3903], ["La", "2e", 0.1067, 0.25, 0.907], ["La", "4f", 0.5016, 0.5009, 0.7139], ["Ge", "2e", 0.7935, 0.25, 0.58], ["Sb", "2e", 0.726, 0.25, 0.0523]], "relaxed_in": "r²SCAN", "starting_structure": "a calculated one from the Alexandria database"}, "values": {"sites": {"Sb": {"isomer_shift_mm_per_s": 1.21, "quadrupole_coupling_mm_per_s": -3.11, "Vzz_1e21_V_per_m2": 7.1, "asymmetry": 0.8, "Vzz_axis": "at 56° to its shortest bond (to La)", "contact_hyperfine_field_T": null}}}, "ground_state": {"method": "r²SCAN", "program": "dft", "energy_above_hull_meV_per_atom": 72, "magnetic_order": "antiferromagnetic", "kind_of_order_is_decided_in_this_method": false}, "notes_on_the_results": {"notes": ["At Sb the calculation gives a contact hyperfine field of size 1.0 T.", "By Löwdin's projections, Sb's valence shell holds 1.54 s and 3.84 p electrons, of which the p orbital along the axis of Vzz holds 1.26 electrons, and the two across it 1.29 each on average. These counts move charge from anions to cations, so they compare only between sites with like neighbours, and to about 0.03 electron. In our tests an imbalance of under 0.2 electron followed the gradient poorly. In a few test crystals an s electron was worth about −19 mm/s of shift, and a p electron +1.", "The remaining notes are on the crystal's structure and ground state.", "The magnetic order is undecided, since the lowest states are too close to rank with confidence. DFT often gives a metal weak moments that the real one lacks, so this one's may not be real."]}, "run_times": {"this_property": ["r²SCAN single point with electric field gradients, 2 runs (24 atoms, spin-polarised): 3.3 min (120 k-points) and 9.6 min (240 k-points) on 16 vCPUs (AMD EPYC).", "r²SCAN single point (24 atoms, 120 k-points, spin-polarised): 7.1 min on 16 vCPUs (AMD EPYC).", "Together these used 5.3 vCPU-hours."]}}